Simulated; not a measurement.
{"formula": "Mg2ScPN4", "space_group": "Pmn2_1", "property": "Bader charges", "method": {"name": "r²SCAN, with Bader's analysis of the density", "program": "our DFT code", "known_error": "In our tests on over 100 crystals, our DFT code's and VASP's mean charges of an element differed by 0.01 e in the median, and by about 0.3 e at most, in perchlorates, where our DFT code's match a calculation with all the electrons."}, "notes": ["A Bader charge is not an oxidation state: in a salt it's usually smaller, and in an alloy it also counts how the atoms share the space.", "Our own script averages the atoms' charges, and gives any maximum of the density on a bond between two like atoms of a non-metal or metalloid to those atoms.", "The remaining notes are on the crystal's structure and ground state.", "The gap in r²SCAN is typically 20 to 30% too narrow, by our tests."], "structure": {"cell": {"a": 6.576, "b": 5.624, "c": 5.061}, "sites": [["Mg", "4b", 0.2466, 0.1687, 0], ["Sc", "2a", 0, 0.3514, 0.4945], ["P", "2a", 0, 0.6761, 0.0139], ["N", "2a", 0, 0.3913, 0.9169], ["N", "2a", 0, 0.6855, 0.3401], ["N", "4b", 0.2111, 0.8102, 0.9113]], "relaxed_in": "r²SCAN", "starting_structure": "a calculated one from the Alexandria database"}, "values": {"mean_charges_e": {"Mg": 1.7, "Sc": 1.92, "P": 3.52, "N": -2.21}, "mean_basin_volumes_Å3": {"Mg": 5.2, "Sc": 10.0, "P": 3.7, "N": 17.4}}, "ground_state": {"method": "r²SCAN", "program": "our DFT code", "energy_above_hull_meV_per_atom": 92, "magnetic_order": "none"}, "run_times": {"this_property": ["Our DFT code, r²SCAN single point with Bader charges (16 atoms, 200 k-points): 15 s on 4 vCPUs (AMD EPYC)."]}}